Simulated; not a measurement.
{"formula": "Y3VO6", "space_group": "R-3", "property": "band gap", "method": {"name": "HSE06, without phonons or spin–orbit coupling", "program": "dft", "known_error": "In our tests on seven magnetic oxides of Ti or V, HSE06's gap was 0.9 to 2.2 eV wider than the measured one."}, "notes": ["The least direct gap is taken within one spin.", "Excitations within a partly filled d shell can absorb light far below this gap.", "Coordinates of k are in the reciprocal axes of the conventional cell.", "The remaining notes are on the crystal's structure and ground state.", "r²SCAN+U can choose the wrong magnetic order, or give one to a crystal that really has none."], "caution": "Some of these results are doubtful; see the notes after them.", "values": {"band_gap_eV": 3.09, "gap_type": "indirect, but nearly direct", "valence_top_at": "zone-boundary point k = (0.5, 0.5, 0)", "conduction_bottom_at": "zone-boundary point k = (0, 1, 0.5)", "least_direct_gap_eV": 3.11, "least_direct_gap_at": "zone-boundary point k = (0.5, 0.5, 0)", "sizes_of_the_largest_moments_within_atomic_spheres_μB": {"V": 1.6}}, "structure": {"cell": {"a": 9.382, "c": 10.703}, "sites": [["Y", "18f", 0.0426, 0.2679, 0.2019], ["V", "3a", 0, 0, 0], ["V", "3b", 0, 0, 0.5], ["O", "18f", 0.0278, 0.1847, 0.8849], ["O", "18f", 0.028, 0.2038, 0.4027]], "relaxed_in": "r²SCAN+U (U = 1 eV on V)", "starting_structure": "a calculated one from the Alexandria database"}, "ground_state": {"method": "r²SCAN+U", "program": "dft", "energy_above_hull_meV_per_atom": 22, "band_gap_eV": 1.55, "magnetic_order": "ferromagnetic", "kind_of_order_is_decided_in_this_method": false}, "notes_on_the_results": {"notes": ["Both edges belong to the majority spin.", "HSE06's state is the lower of two that were found with the d or f orbitals filled differently, by 41 meV per atom.", "The remaining notes are on the crystal's structure and ground state.", "The magnetic order is undecided, since the lowest states are too close to rank with confidence."]}, "run_times": {"this_property": ["HSE06 single point with band energies, 2 runs (20 atoms, 32 k-points, bands at 1 k-point, spin-polarised): 74 to 84 s each on 16 vCPUs (AMD EPYC).", "PBEsol+U single point, 2 runs (20 atoms, 3×3×3 k-mesh, spin-polarised): 10 s each on 4 vCPUs (Intel Xeon).", "PBEsol+U search for the lowest filling of the orbitals (20 atoms, 3×3×3 k-mesh, spin-polarised, light settings): 4.1 min on 4 vCPUs (AMD EPYC 7R43).", "Together these used 60 vCPU-minutes."]}}